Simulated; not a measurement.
{"formula": "Fe2NiRh", "space_group": "Pmmm", "property": "magnetocrystalline anisotropy and orbital moments", "method": {"name": "r²SCAN with spin–orbit coupling, in the projected form, by second variation, summed by tetrahedra", "program": "dft", "known_error": "On 20 ferromagnetic metals in our tests, given their measured structures and orders, it had the measured easy direction for 16 and the anisotropy constant within a factor of two for 10, but another order can reverse its sign. r²SCAN has no unique form for spins that can tilt. On 60 random magnets with small cells, in the DFT code but with smearing, older PAW data and coarser k-meshes, the spin–orbit part in its multicollinear form, which we trust less, differed from the projected form's by a median of 21%, and had the other sign for 6. In the projected form, second variation came within 10% of self-consistent runs for 56 of the 58 of those that had both."}, "notes": ["The anisotropy field is 2K/M, the magnetic hardness is √(K/μ₀M²), and the bound on the energy product is for a coercivity as large as that field.", "The anisotropy is for 0 K, and includes the dipolar energy. We haven't tested the orbital moments against measurements.", "The remaining notes are on the crystal's structure and ground state.", "r²SCAN puts the magnetic metals Cr, Fe and Co too low in energy beside many of their compounds, so one that has been made can seem unstable, most of all where that element is among its competing phases.", "r²SCAN can give a metal moments that are too large, or that the real one lacks, and can choose the wrong order."], "caution": "Some of these results are doubtful; see the notes after them.", "values": {"anisotropy_constant_MJ_per_m3": 0.22, "anisotropy_energy_meV_per_magnetic_atom": 0.022, "easy_axis": "a", "hard_axis": "c", "direction_is_clear_of_the_k_point_error": true, "anisotropy_field_T": 0.29, "magnetic_hardness_parameter": 0.28, "bound_on_the_energy_product_kJ_per_m3": 366, "spin_magnetisation_T": 1.88, "orbital_moments_μB": {"spins along a": {"Fe": 0.063, "Ni": 0.046, "Rh": 0.057}, "spins along b": {"Fe": 0.059, "Ni": 0.062, "Rh": 0.055}}}, "structure": {"cell": {"a": 2.778, "b": 3.283, "c": 5.459}, "sites": [["Fe", "2q", 0, 0, 0.2382], ["Ni", "1f", 0.5, 0.5, 0], ["Rh", "1h", 0.5, 0.5, 0.5]], "relaxed_in": "r²SCAN", "starting_structure": "a calculated one from the Alexandria database"}, "ground_state": {"method": "r²SCAN", "program": "dft", "energy_above_hull_meV_per_atom": 83, "magnetic_order": "ferromagnetic"}, "notes_on_the_results": {"notes": ["Spin–orbit coupling is added to the collinear state by second variation. In r²SCAN the spin moments within atomic spheres are Fe 3.25, Ni 0.92, Rh 0.89 μB. The magnetic atoms are taken to be those of Fe and Ni.", "The easiest direction is a. Spins along b cost 0.0224 meV per magnetic atom more, and along c, the hardest, 0.0330. The barrier between the first two is K = 0.217 MJ/m³, to within about 0.043 from the k-points and how they are summed.", "In meV per magnetic atom, the energy along b less that along a is made of +0.0025 from spin–orbit coupling in second variation with smearing, +0.0088 from removing the smearing and +0.0111 from the dipolar fields between the atoms (without a sample's shape). Half the change in each element's spin–orbit energy is Fe +0.1109, Ni +0.0113, Rh −0.1167. That splits what two elements cause together equally between them, and would add up to the first part if second order were exact. The shares leave out what removing the smearing adds, so they are at best a rough guide to which element causes the anisotropy.", "Orbital moments are means over a site's atoms, projected on orthogonalised (Löwdin) atomic orbitals, in second variation, and positive where parallel to the atom's spin.", "The elements' parts nearly cancel, so second variation may be far off a self-consistent result.", "The dipolar part is summed over the spin density of the run without spin–orbit coupling. It leaves out each atom's field on itself, taking an atom to be all the points that lie nearest to it. With touching spheres as the atoms, it would be +0.0107 meV per magnetic atom, in place of +0.0111.", "In its projected form, r²SCAN sees the spin density only along the direction that is being tested, so a tilt of the spins away from that direction has no exchange field.", "The finest k-mesh has 8,008 points. The directions' energies are summed on it by tetrahedra, which have no smearing but converge more slowly with the k-mesh. The density, the spin and orbital moments and the elements' shares have a Gaussian smearing of 0.1 eV. The PAW data and the cutoff, of 561 eV, are the defaults of the DFT code.", "The remaining notes are on the crystal's structure and ground state.", "The ground state leaves out spin–orbit coupling, which is strong on Rh, and can change or remove the moments, and with them the order and any gap."]}, "run_times": {"this_property": ["r²SCAN single point (4 atoms, 1,001 k-points, spin-polarised): 75 s on 4 vCPUs (Intel Xeon).", "NumPy and SciPy, dipolar sum over the spin density: 5 s on 4 vCPUs (Intel Xeon).", "r²SCAN single point with force-theorem magnetic anisotropy, continued from the converged state (4 atoms, 1,001 k-points, 8,008-point k-mesh for the non-self-consistent bands, spin-polarised): 12 min on 4 vCPUs (Intel Xeon).", "Together these used 52 vCPU-minutes."]}}